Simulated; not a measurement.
{"formula": "Ti2Ni9Si", "space_group": "P4/mmm", "property": "orbital make-up of the electronic states", "method": {"name": "r²SCAN, with Löwdin's projections of the states", "program": "our DFT code", "known_error": "In our tests on 61 crystals, our DFT code and VASP agreed within 0.05 eV on a centre and 1 point on a share nine times in ten, but another choice of orbitals often changes a share by 10 to 60% of itself, and typically moves a centre by 0.1 eV, or by 0.3 for an early metal's d and 0.7 for a metal's p."}, "notes": ["Our DFT code projects the states on free atoms' orbitals, made orthogonal by Löwdin's method, and our own script averages over energy, so counts and shares are approximate.", "A shell's centre is the mean energy of the middle 80% of its filled states, over all its element's atoms, and its marks are the means around their 10% and 90% points. Its count includes its share of the bonds, so a formally empty shell has one too.", "Energies are from the Fermi level, and states are counted down to −12 eV, or −17 for Ti 3d and Si 3p. A shell may have gaps between its marks, so its centre is a mean and needn't be a level. Weight in a distant band can pull a mark far out, and the centre too.", "Densities of states are of both spins, and are converged to about 5%, except beside narrow peaks and in dips. Those at the Fermi level are averaged over about 0.1 eV, so beside a steep edge they take in its tail.", "The rest of the states lies in shells that aren't named, such as most elements' outer s, or in no orbital, as between the atoms. Most metals' empty p shells aren't projected on, so their neighbours' counts and shares take in part of that weight."], "structure": {"cell": {"a": 3.548, "c": 10.534}, "sites": [["Ti", "2g", 0, 0, 0.3297], ["Ni", "1c", 0.5, 0.5, 0], ["Ni", "2e", 0, 0.5, 0.5], ["Ni", "2h", 0.5, 0.5, 0.3288], ["Ni", "4i", 0, 0.5, 0.1588], ["Si", "1a", 0, 0, 0]], "relaxed_in": "r²SCAN", "starting_structure": "a calculated one from the Alexandria database"}, "values": {"filled_shells": {"Ti 3d": {"electrons_per_atom": 3.0, "centre_eV": -2.99, "lower_mark_eV": -4.9, "upper_mark_eV": -1.2}, "Ni 3d": {"electrons_per_atom": 8.9, "centre_eV": -2.31, "lower_mark_eV": -4.1, "upper_mark_eV": -0.9}, "Si 3p": {"electrons_per_atom": 3.1, "centre_eV": -5.23, "lower_mark_eV": -7.4, "upper_mark_eV": -2.2}}, "states_at_the_fermi_level_per_eV_per_atom": 0.17, "mean_states_per_eV_per_atom_in_ranges_from_the_fermi_level": {"−1.5 to 0 eV": 1.34, "−0.3 to 0 eV": 0.34, "0 to 0.3 eV": 0.2, "0 to 1.5 eV": 0.83}, "shares_at_the_fermi_level_percent": {"Ni 3d": 59, "Ti 3d": 13, "Si 3p": 12, "the rest": 16}, "states_at_the_fermi_level_per_eV_per_atom_of_its_element": {"Ti 3d": 0.13, "Ni 3d": 0.13, "Si 3p": 0.25}}, "ground_state": {"method": "r²SCAN", "program": "our DFT code", "energy_above_hull_meV_per_atom": 5, "magnetic_order": "none"}, "notes_on_the_results": {"notes": ["Within 1.5 eV of the Fermi level the density of states, per eV and atom and averaged over about 0.1 eV, is highest (2.74) at the lower end of that range. Within 1.5 eV of the Fermi level it is lowest (0.17) at the Fermi level."]}, "run_times": {"this_property": ["Our DFT code, r²SCAN single point with density of states (12 atoms, 400 k-points, 2,527-point k-mesh for the density of states): 23 s on 16 vCPUs (AMD EPYC)."]}}